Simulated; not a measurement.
{"material": "amorphous Nb₆₉Ta₁₈Ti₁₃ oxide", "family": "optical oxide films and glasses", "design": {"base": "Nb", "second": "Ti", "second_percent": 13, "third": "Ta", "third_percent": 18, "fourth": null, "fourth_percent": 0}, "nominal_atomic_percent": {"Nb": 20.09, "O": 70.89, "Ta": 5.24, "Ti": 3.78}, "method": "One cell of this glass, which learned potentials quenched from the melt and DFT then relaxed. One cell's values scatter about the glass's. Springs kept the hot anions from pairing. So fast a quench leaves more disorder than a real glass has, and the composition may really crystallise or unmix. VASP then calculated the cells in r²SCAN+rVV10 at one k-point, without spin. A cell counts as relaxed if no force is over 0.15 eV/Å. A learned potential proposes how the ions follow a strain or a field, and directions in which it slides are pinned. That can leave one cell's modulus a fifth too high. The moduli are Voigt's averages, an upper bound. Neighbours are counted within 1.32 times the cation's usual distance to its three nearest anions, and their means are over the cations. The mean bond length averages each kind of bond's median. The formation energy is from the elements' crystals and molecules, whose runs had their own cutoff and k-meshes, with no correction. The electrons' responses are plain r²SCAN's. The spectrum is of independent electrons on a finer mesh, with the empty bands raised by HSE06's shift. Tauc's line is fitted where α is 30,000 to 200,000 per cm, and no gap is given where it ends well below the cells' lowest transitions. The index is at 633 nm, from ε∞ in a finite field, with that spectrum's dispersion.", "check_against_measurements": {"summary": "Against measurements on dense films and bulk glasses of oxides and oxynitrides, this method's mean error, and its root-mean-square error in a change, were: density 1% low and 5% (45 cases); Young's modulus 18% low and 21% (29 cases); index 1% high and 3% (34 cases); dielectric constant κ 3% low and 37% (76 cases); Tauc gap 13% low and 23% (31 cases, and 1 with no value). Over amorphous materials of all sorts, they were 1% high and 2% for 50 bond lengths, and 1% high and 13% for 53 coordination numbers. No formation energy or thermal conductivity was compared.", "properties": {"density": {"bar": "met", "least_change_taken_as_resolved": "12%"}, "Young's modulus": {"bar": "missed, with an error in a change of 21% (23% among films), against a bar of 11% and 64% for predicting no change", "least_change_taken_as_resolved": "26%"}, "refractive index": {"bar": "missed, with an error in a change of 4.1% among films, against a bar of 3.5% and 19% for predicting no change", "least_change_taken_as_resolved": "7%"}, "dielectric constant κ": {"bar": "missed, with an error in a change of 37% (45% among films), against a bar of 15% and 90% for predicting no change", "least_change_taken_as_resolved": "57%"}, "Tauc gap": {"bar": "missed, with an error in a change of 23%, against a bar of 9% and 39% for predicting no change", "least_change_taken_as_resolved": "26%"}, "mean bond length": {"bar": "missed, with an error in a change of 2.7% among films, against a bar of 2% and 22% for predicting no change", "least_change_taken_as_resolved": "4%"}, "mean coordination number": {"bar": "missed, with an error in a change of 13% (15% among films), against a bar of 10% and 69% for predicting no change", "least_change_taken_as_resolved": "17%"}}}, "atoms_in_the_cell": {"Nb": 21, "O": 73, "Ta": 5, "Ti": 4}, "density_g_per_cm3": 4.731, "youngs_modulus_gpa": 72.35, "mean_coordination": 5.467, "mean_bond_length_angstrom": 1.944, "formation_energy_ev_per_atom": -2.906, "static_dielectric_constant": 22.245, "refractive_index": 2.16, "tauc_gap_ev": 4.206, "bulk_modulus_gpa": 58.538, "shear_modulus_gpa": 27.956, "electronic_dielectric_constant": 4.422, "hse06_gap_between_levels_at_gamma_ev": 4.21, "failures": [], "structure_from_the_learned_potential": {"cubic_cell_side_angstrom": 11.438, "positions_angstrom": {"Nb": [[2.016, 1.772, 5.467], [8.294, 3.157, 4.796], [0.779, 7.362, 7.099], [6.673, 11.11, 9.633], [3.672, 0.207, 11.012], [6.579, 7.329, 10.833], [0.103, 4.62, 3.558], [7.702, 0.112, 4.023], [3.067, 10.173, 7.538], [2.261, 4.906, 6.248], [5.25, 5.249, 3.845], [1.522, 2.316, 0.872], [8.786, 6.501, 4.14], [0.867, 7.586, 2.686], [11.283, 7.697, 10.519], [3.951, 8.684, 4.39], [9.643, 9.447, 5.664], [4.664, 6.958, 7.312], [9.457, 3.368, 7.705], [4.456, 4.65, 9.702], [6.178, 2.4, 7.253]], "O": [[0.656, 5.898, 5.693], [3.171, 9.923, 11.26], [7.032, 6.268, 3.589], [8.631, 1.797, 8.264], [2.662, 7.019, 6.688], [8.06, 7.385, 9.573], [8.219, 10.557, 8.605], [6.61, 6.585, 7.314], [5.099, 8.196, 0.525], [9.471, 4.475, 3.845], [1.44, 5.762, 2.775], [5.11, 10.894, 1.339], [7.606, 8.668, 0.666], [2.308, 7.934, 4.134], [6.719, 3.933, 4.401], [3.491, 1.319, 1.308], [8.784, 8.485, 7.025], [5.306, 6.431, 9.516], [6.933, 5.982, 0.384], [7.996, 11.394, 11.081], [3.492, 11.155, 8.996], [3.247, 1.673, 4.077], [1.582, 8.089, 10.339], [5.859, 0.526, 3.73], [9.994, 3.082, 5.982], [11.339, 5.766, 10.502], [11.353, 7.671, 1.038], [7.601, 3.691, 6.747], [5.507, 8.869, 3.27], [10.653, 6.583, 3.355], [11.164, 3.227, 8.557], [0.984, 0.877, 1.989], [1.551, 9.15, 7.674], [7.726, 10.457, 5.616], [4.922, 3.925, 2.635], [8.924, 6.15, 5.912], [8.887, 8.37, 4.188], [6.28, 0.553, 7.87], [4.245, 8.566, 8.082], [2.105, 1.252, 10.77], [3.744, 4.925, 5.049], [3.906, 5.239, 7.717], [10.205, 11.065, 1.574], [4.384, 6.312, 2.576], [4.026, 9.814, 5.847], [8.459, 1.784, 3.455], [7.68, 10.48, 2.346], [5.569, 3.415, 8.801], [2.554, 3.789, 1.34], [1.19, 5.521, 8.073], [9.143, 5.131, 8.38], [10.911, 7.503, 8.508], [4.92, 7.257, 5.405], [4.956, 4.083, 11.382], [3.406, 6.134, 11.311], [10.036, 9.21, 10.832], [2.384, 0.307, 6.544], [0.107, 3.387, 2.288], [10.011, 11.01, 6.708], [0.385, 3.151, 11.104], [11.214, 8.412, 5.828], [2.657, 3.988, 9.755], [0.543, 0.95, 4.628], [2.169, 3.119, 6.898], [0.463, 9.512, 3.227], [4.807, 2.415, 6.224], [3.296, 10.384, 3.364], [2.391, 8.07, 1.592], [9.703, 10.944, 4.134], [7.597, 1.454, 5.743], [6.028, 9.501, 9.893], [1.303, 3.696, 4.73], [5.36, 0.858, 10.457]], "Ta": [[8.911, 10.138, 0.605], [11.335, 11.242, 3.139], [8.371, 6.801, 7.805], [4.17, 0.462, 2.879], [0.793, 4.358, 9.608]], "Ti": [[6.069, 9.406, 1.683], [3.952, 4.923, 1.278], [8.36, 0.17, 7.199], [3.212, 8.006, 0.076]]}}, "structure_relaxed_by_dft": {"cubic_cell_side_angstrom": 11.394, "positions_angstrom": {"Nb": [[1.984, 1.761, 5.482], [8.254, 3.167, 4.759], [0.775, 7.327, 7.081], [6.64, 11.064, 9.559], [3.7, 0.189, 11.001], [6.571, 7.291, 10.796], [0.103, 4.59, 3.568], [7.681, 0.129, 3.995], [3.04, 10.122, 7.532], [2.247, 4.877, 6.243], [5.22, 5.272, 3.851], [1.541, 2.302, 0.856], [8.756, 6.493, 4.127], [0.863, 7.544, 2.685], [11.175, 7.636, 10.488], [3.935, 8.661, 4.376], [9.661, 9.435, 5.607], [4.697, 6.926, 7.311], [9.393, 3.361, 7.669], [4.433, 4.623, 9.676], [6.156, 2.385, 7.226]], "O": [[0.639, 5.867, 5.666], [3.127, 9.858, 11.212], [6.985, 6.279, 3.62], [8.512, 1.808, 8.219], [2.644, 6.984, 6.673], [8.111, 7.363, 9.607], [8.222, 10.526, 8.581], [6.66, 6.695, 7.332], [5.084, 8.17, 0.522], [9.405, 4.49, 3.795], [1.453, 5.708, 2.8], [5.036, 10.848, 1.315], [7.588, 8.631, 0.688], [2.292, 7.896, 4.116], [6.674, 3.915, 4.33], [3.5, 1.373, 1.305], [8.801, 8.527, 6.989], [5.341, 6.381, 9.469], [6.882, 5.943, 0.41], [7.948, 11.38, 11.023], [3.543, 11.083, 8.977], [3.205, 1.684, 4.085], [1.526, 7.983, 10.281], [5.827, 0.535, 3.707], [9.948, 3.115, 5.931], [11.241, 5.701, 10.454], [11.287, 7.609, 1.026], [7.556, 3.707, 6.679], [5.498, 8.85, 3.273], [10.629, 6.564, 3.349], [11.103, 3.186, 8.492], [1.056, 0.838, 1.977], [1.52, 9.096, 7.704], [7.699, 10.419, 5.583], [4.863, 3.912, 2.649], [8.919, 6.163, 5.904], [8.872, 8.364, 4.155], [6.226, 0.505, 7.794], [4.199, 8.498, 8.099], [2.14, 1.247, 10.721], [3.713, 4.912, 5.047], [3.908, 5.219, 7.704], [10.158, 11.096, 1.547], [4.389, 6.315, 2.556], [4.027, 9.755, 5.858], [8.462, 1.782, 3.428], [7.635, 10.469, 2.317], [5.554, 3.379, 8.77], [2.521, 3.825, 1.288], [1.181, 5.495, 8.05], [9.08, 5.095, 8.368], [10.766, 7.428, 8.439], [4.899, 7.21, 5.39], [4.951, 4.01, 11.345], [3.447, 6.097, 11.207], [9.991, 9.193, 10.785], [2.351, 0.279, 6.546], [0.133, 3.339, 2.311], [9.993, 11.021, 6.652], [0.359, 3.095, 11.052], [11.224, 8.399, 5.783], [2.638, 3.963, 9.73], [0.517, 0.94, 4.615], [2.177, 3.089, 6.924], [0.429, 9.466, 3.201], [4.793, 2.427, 6.18], [3.265, 10.35, 3.368], [2.365, 7.988, 1.547], [9.654, 10.908, 4.092], [7.561, 1.452, 5.694], [6.032, 9.442, 9.87], [1.29, 3.66, 4.763], [5.368, 0.868, 10.424]], "Ta": [[8.867, 10.134, 0.594], [11.302, 11.217, 3.105], [8.45, 6.844, 7.819], [4.136, 0.489, 2.885], [0.767, 4.308, 9.574]], "Ti": [[6.035, 9.373, 1.669], [3.979, 4.879, 1.275], [8.324, 0.158, 7.148], [3.185, 7.96, 0.022]]}}, "run_times": ["melt and quench on the learned potential PET-MAD-S 1.6 (with VASP's single points, to correct its pressure), 6 runs (96 to 103 atoms): 8,356 to 9,609 s each on 4 vCPUs (AMD EPYC).", "r²SCAN+rVV10 relaxation in VASP, 6 runs (96 to 103 atoms): 626 to 1,619 s each on 16 vCPUs (AMD EPYC, Intel Xeon).", "r²SCAN response to a field in VASP, 4 runs (103 atoms): 1,712 to 4,495 s each on 16 vCPUs (AMD EPYC, Intel Xeon).", "r²SCAN response to a field in VASP (again, by damped steps, as the Born charges had missed their sum rule), 2 runs (103 atoms): 2,911 to 6,015 s each on 16 vCPUs (AMD EPYC, Intel Xeon).", "r²SCAN+rVV10 force constants in VASP, 4 runs (103 atoms): 638 to 1,384 s each on 16 vCPUs (AMD EPYC, Intel Xeon).", "r²SCAN+rVV10 elastic constants in VASP, 6 runs (96 to 103 atoms): 1,057 to 2,577 s each on 16 vCPUs (AMD EPYC, Intel Xeon).", "HSE06 levels in VASP, 4 runs (103 atoms): 324 to 402 s each on 16 vCPUs (AMD EPYC, Intel Xeon).", "r²SCAN optical spectrum in VASP, 4 runs (103 atoms): 794 to 1,436 s each on 16 vCPUs (AMD EPYC, Intel Xeon)."]}